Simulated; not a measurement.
{"formula": "MgTi2O4", "space_group": "P2_1", "property": "altermagnetism and spin splitting", "method": {"name": "r²SCAN+U (U = 1.4 eV on Ti)", "program": "dft", "known_error": "Its classing of a given order agreed with a second analysis for all 137 antiferromagnets in our tests, so it is as sure as the calculated order and structure."}, "notes": ["The remaining notes are on the crystal's structure and ground state.", "r²SCAN+U can choose the wrong magnetic order, or give one to a crystal that really has none.", "A U can give moments to a compound with one d electron that really has none, as it does the metal SrVO₃, and VO₂, whose ions really pair.", "With a U, an order of the d orbitals can distort a crystal far more than it really does."], "values": {"is_altermagnet": false, "largest_spin_moment_within_a_sphere_μB": 0.65, "best_other_order_less_best_altermagnet_meV_per_magnetic_atom": -66}, "structure": {"cell": {"a": 3.002, "b": 9.738, "c": 5.249, "beta": 90.15}, "sites": [["Mg", "2a", 0.0078, 0, 0.1989], ["Ti", "2a", 0.0049, 0.782, 0.8102], ["Ti", "2a", 0.4918, 0.2209, 0.6878], ["O", "2a", 0.0048, 0.1417, 0.9055], ["O", "2a", 0.0138, 0.8488, 0.4681], ["O", "2a", 0.4927, 0.3769, 0.9737], ["O", "2a", 0.4943, 0.6379, 0.656]], "relaxed_in": "r²SCAN+U (U = 1.4 eV on Ti)", "starting_structure": "a calculated one from the Materials Project"}, "ground_state": {"method": "r²SCAN+U", "program": "dft", "energy_above_hull_meV_per_atom": 59, "magnetic_order": "antiferromagnetic"}, "notes_on_the_results": {"notes": ["In the calculated order, spins are opposed in all of the Ti1–Ti1 pairs at 3.00 Å and in all of the Ti2–Ti2 pairs at 3.00 Å. An element's sites are numbered as they come in the structure. The real crystal's pattern can be another.", "It isn't an altermagnet, since a translation takes one spin's atoms to the other's, which makes the two spins' bands the same at every k-point. Of the orders that were searched, the best altermagnet lies 66 meV per Ti higher. That compares the best order of each sort on the structure and k-points of the search's rougher runs, and so leaves out what each gains by relaxing. The two oppose about the same shares of the near pairs of spins, so a list of orders by those shares may show them as one.", "The remaining notes are on the crystal's structure and ground state.", "The crystal's relaxation began in space group Pmmn with 28 atoms in the primitive cell, and didn't keep that symmetry.", "The crystal lies 59 meV per atom above another structure of this formula, one from the Materials Project in space group P4_1."]}}